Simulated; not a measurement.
{"formula": "Ba2NiCuP2", "space_group": "P-6m2", "property": "plasma frequency and Fermi velocity", "method": {"name": "r²SCAN", "program": "The DFT code and BoltzTraP2 26.3.1", "known_error": "In our tests on 28 metals, its plasma frequencies missed the measured ones by 13% in the median and were mostly too high, most of all in the magnets Fe and FeSn, at 1.7 and 2.6 times the measured."}, "notes": ["BoltzTraP2 interpolated the bands from 336 irreducible k-points. The sums over the Fermi surface are at 300 K, without spin–orbit coupling. The plasma frequency is Drude's, unscreened. All electrons are taken to have one mean free path λ, which isn't calculated. Correlations that make electrons heavier are left out."], "structure": {"cell": {"a": 4.072, "c": 9.472}, "sites": [["Ba", "2g", 0, 0, 0.2443], ["Ni", "1c", "1/3", "2/3", 0], ["Cu", "1f", "2/3", "1/3", 0.5], ["P", "1d", "1/3", "2/3", 0.5], ["P", "1e", "2/3", "1/3", 0]], "relaxed_in": "r²SCAN", "starting_structure": "a calculated one from the Open Quantum Materials Database"}, "values": {"plasma_frequency_eV": 3.07, "rms_fermi_velocity_1e5_m_per_s": 5.33, "resistivity_times_mean_free_path_1e-16_ohm_m2": 29.2, "lowest_plasma_frequency_eV": 0.26, "highest_plasma_frequency_eV": 3.76, "resistivity_times_mean_free_path_along_best_axis_1e-16_ohm_m2": 19.6, "resistivity_times_mean_free_path_along_worst_axis_1e-16_ohm_m2": null}, "ground_state": {"method": "r²SCAN", "program": "dft", "energy_above_hull_meV_per_atom": 86, "magnetic_order": "none"}, "notes_on_the_results": {"notes": ["The plasma frequency is 3.76 eV in the ab plane and 0.26 along c, with a root mean square of 3.07. On their own k-mesh, these sums have 0.29 states per eV and atom at the Fermi level.", "The resistivity times λ is 19.6 × 10⁻¹⁶ Ω m² in the ab plane and 2100 along c, with a harmonic mean of 29.2. A product of over 999 isn't given as a value, since it is only rough, and the k-mesh's noise can make it far too low."]}, "run_times": {"this_property": ["r²SCAN single point with band energies, 2 runs (6 atoms, 500 k-points): 26 s (bands at 57 k-points) and 32 s (bands at 120 k-points) on 4 vCPUs (Intel Xeon).", "r²SCAN single point with band energies, 3 runs (6 atoms, 500 k-points): from 12 s (bands at 336 k-points) to 20 s (bands at 320 k-points) on 16 vCPUs (Intel Xeon), summing to 45 s.", "BoltzTraP2, band interpolation and Boltzmann transport, 3 runs (6 atoms, 5 bands): from 3 s (57 irreducible k-points) to 5 s (336 irreducible k-points) on 4 vCPUs (AMD EPYC), summing to 11 s.", "Together these used 17 vCPU-minutes."]}}